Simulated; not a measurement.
{"formula": "LaMgPd2Ge2", "space_group": "P-3m1", "property": "relaxed structure and formation energy", "method": {"name": "r²SCAN", "program": "dft", "known_error": "On alloys and other crystals with few anions or none in our tests, it missed measured formation enthalpies by 0.05 eV per atom and volumes by 1.5% on average. Its competing phases and elements may have used any of our builds. Put on one zero, their energies agreed within 0.13 meV per atom in nine of ten, but about one magnetic run in fifty ended in another state."}, "notes": ["A learned potential took the relaxation's first steps, and DFT finished it. No distortion of lower symmetry was looked for, except any that an order of spins or orbitals brings, so the crystal may be unstable against one.", "The hull is built from a list of measured and predicted phases of these elements, in the same method. Most of those were relaxed by a learned potential and then loosely by DFT, which in a few left the potential's cell as it was.", "In our tests the cohesive energies of 22 transition metals missed by 0.4 eV per atom on average, and a compound carries its elements' errors in proportion.", "The states at the Fermi level are averaged over about 0.1 eV.", "Our list of phases has no other structure of this formula, so none was compared."], "values": {"formation_energy_eV_per_atom": -0.819, "energy_above_hull_meV_per_atom": 13, "cohesive_energy_eV_per_atom": 4.42, "band_gap_eV": 0.0, "states_at_fermi_level_per_eV_per_atom": 0.5, "unenhanced_sommerfeld_coefficient_mJ_per_K2_per_mol_of_atoms": 1.17, "density_g_per_cm3": 7.4, "volume_Å3_per_atom": 19.49, "magnetic_order": "none", "dimensions_of_bonding": 3, "is_polar": false, "nearest_neighbours_Å": {"Pd–Ge": 2.55, "Mg–Pd": 2.76, "La–Ge": 3.2}, "neighbours": {"La": "6 Ge at 3.20 Å, 6 Pd at 3.49 Å and 2 Mg at 3.56 Å", "Mg": "6 Pd at 2.76 Å, 6 Ge at 2.97 Å and 2 La at 3.56 Å", "Pd": "4 Ge (3 at 2.55 and 1 at 2.72 Å), 3 Mg at 2.76 Å, 3 Pd at 3.40 Å and 3 La at 3.49 Å", "Ge": "4 Pd (3 at 2.55 and 1 at 2.72 Å), 3 Mg at 2.97 Å and 3 La at 3.20 Å"}, "lowest_mixture_of_other_formulas": [{"formula": "LaPd2Ge2", "space_group": "I4/mmm", "share_of_atoms": 0.417, "formation_energy_eV_per_atom": -0.886, "structure_is_from": "the Materials Project"}, {"formula": "LaMgPdGe2", "space_group": "I-4m2", "share_of_atoms": 0.417, "formation_energy_eV_per_atom": -0.824, "structure_is_from": "OQMD"}, {"formula": "MgPd", "space_group": "Pm-3m", "share_of_atoms": 0.167, "formation_energy_eV_per_atom": -0.717, "structure_is_from": "the Materials Project"}], "energy_above_that_mixture_meV_per_atom": 13}, "structure": {"cell": {"a": 4.353, "c": 7.126}, "sites": [["La", "1a", 0, 0, 0], ["Mg", "1b", 0, 0, 0.5], ["Pd", "2d", "1/3", "2/3", 0.3392], ["Ge", "2d", "1/3", "2/3", 0.7213]], "relaxed_in": "r²SCAN", "before_relaxation": {"source": "a calculated one from the Alexandria database", "space_group": "P-3m1", "cell": {"a": 4.376, "c": 7.143}, "sites": [["La", "1a", 0, 0, 0], ["Mg", "1b", 0, 0, 0.5], ["Pd", "2d", "1/3", "2/3", 0.3371], ["Ge", "2d", "1/3", "2/3", 0.7248]]}}, "notes_on_the_results": {"notes": ["The formation energy is relative to double hcp La, hcp Mg, fcc Pd (ferromagnetic in r²SCAN, unlike the real metal; the moments lower that metal by about 10 meV per Pd atom) and diamond Ge.", "No lower state came from starting with parallel spins."]}, "run_times": {"relaxation_and_ground_state": ["The learned potential PET-MAD, first guess at the structure, which DFT may not use (6 atoms): 12 s on 4 vCPUs (AMD EPYC).", "r²SCAN single point, 5 runs (6 atoms): from 6 s (320 k-points, light settings) to 12 s (972 k-points) on 4 vCPUs (AMD EPYC), summing to 46 s.", "r²SCAN relaxation (6 atoms, 450 k-points, 5 steps): 19 s on 4 vCPUs (AMD EPYC).", "r²SCAN single point with band energies (6 atoms, 450 k-points, bands at 237 k-points): 21 s on 4 vCPUs (AMD EPYC).", "Together these used 6.5 vCPU-minutes."]}}